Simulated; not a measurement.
{"formula": "La4NiSi3", "space_group": "Pmm2", "property": "electric field gradients and quadrupole couplings", "method": {"name": "r²SCAN", "program": "our DFT code", "known_error": "In our tests on 74 crystals, none a known magnet or with a U, 83 quadrupole couplings lay typically 10% from the measured ones, but small ones can be far off, and in four salts with nearly degenerate d orbitals Fe's Mössbauer splittings were mostly 1.6 to 3 times too large."}, "notes": ["The gradients are for atoms at rest. Vzz is the tensor's principal value of largest size. A coupling is the size of eQVzz/h, for the isotope's tabulated quadrupole moment Q (Stone, IAEA, INDC(NDS)-0833, 2021). A site's number counts its element's sites in the structure's order.", "The gradient at Ni is less sure than the known error says. In our repeats of gradients over 0.3 × 10²¹ V/m² that passed our other checks, our DFT code's and VASP's sizes differed by over a quarter at 17 of 48 sites of Ni and 12 of 44 of Ir, against 4% of all others.", "The gradients are those of the magnetic state, whose order, uneven filling of the orbitals or slight distortion can give a site a gradient or an asymmetry that the structure's symmetry forbids. Where it makes a site's atoms differ, the largest is given. An NQR line leaves out the hyperfine field of that order, which would split it."], "caution": "Some of these results are doubtful; see the notes after them.", "structure": {"cell": {"a": 4.075, "b": 4.456, "c": 11.192}, "sites": [["La", "1a", 0, 0, 0], ["La", "1b", 0, 0.5, 0.4891], ["La", "1c", 0.5, 0, 0.7093], ["La", "1d", 0.5, 0.5, 0.2162], ["Ni", "1a", 0, 0, 0.3053], ["Si", "1b", 0, 0.5, 0.7884], ["Si", "1c", 0.5, 0, 0.4102], ["Si", "1d", 0.5, 0.5, 0.9197]], "relaxed_in": "r²SCAN", "starting_structure": "a calculated one from the Alexandria database"}, "values": {"sites": {"La1": {"Vzz_1e21_V_per_m2": -3.65, "asymmetry": 0.08, "Vzz_axis": "along b", "isotope": "139La", "quadrupole_coupling_size_MHz": 18.2, "highest_NQR_line_MHz": 3.89}, "La2": {"Vzz_1e21_V_per_m2": 10.6, "asymmetry": 0.28, "Vzz_axis": "along c (towards a neighbouring Si)", "isotope": "139La", "quadrupole_coupling_size_MHz": 53.0, "highest_NQR_line_MHz": 11.3}, "La3": {"Vzz_1e21_V_per_m2": 2.59, "asymmetry": 0.59, "Vzz_axis": "along a", "isotope": "139La", "quadrupole_coupling_size_MHz": 12.9, "highest_NQR_line_MHz": 2.66}, "La4": {"Vzz_1e21_V_per_m2": 5.22, "asymmetry": 0.63, "Vzz_axis": "along a", "isotope": "139La", "quadrupole_coupling_size_MHz": 26.0, "highest_NQR_line_MHz": 5.33}, "Ni": {"Vzz_1e21_V_per_m2": -4.95, "asymmetry": 0.48, "isotope": "61Ni", "quadrupole_coupling_size_MHz": 19.4, "highest_NQR_line_MHz": 10.1}, "Si1": {"Vzz_1e21_V_per_m2": -3.15, "asymmetry": 0.85}, "Si2": {"Vzz_1e21_V_per_m2": 1.04, "asymmetry": 0.06}, "Si3": {"Vzz_1e21_V_per_m2": -2.96, "asymmetry": 1.0}}}, "ground_state": {"method": "r²SCAN", "program": "our DFT code", "energy_above_hull_meV_per_atom": 79, "magnetic_order": "ferromagnetic", "kind_of_order_is_decided_in_this_method": false}, "notes_on_the_results": {"notes": ["At Ni, Si1, Si2 and Si3, a coarser mesh of k-points may change the gradient by up to a quarter, or by 0.04 × 10²¹ V/m² where it is small.", "Where the asymmetry is near 1, Vzz's sign and axis say little.", "The remaining notes are on the crystal's structure and ground state.", "The magnetic order is undecided, since a rougher run with opposed spins, which are slight within the atomic spheres, ended near or below parallel spins and wasn't followed up. DFT often gives a metal weak moments that the real one lacks, so this one's may not be real."]}, "run_times": {"this_property": ["Our DFT code, r²SCAN single point with electric field gradients, 2 runs (8 atoms, spin-polarised): 1.7 min (880 k-points) and 3.2 min (1,800 k-points) on 16 vCPUs (AMD EPYC)."]}}